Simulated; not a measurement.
{"formula": "C8H16Cl2S2Se", "space_group": "C2/c", "property": "band gap under pressure", "method": {"name": "r²SCAN+rVV10, from cells of slightly less and more volume with the shape and atoms relaxed, at 0 K", "program": "dft", "known_error": "In our tests of r²SCAN on nine mostly stiff crystals without moments, the gap's dE/d ln V was on average 1.0 eV from the measured one and its dE/dP 7 meV per GPa, though a soft crystal's error per GPa can be many times that."}, "notes": ["Its molecules, chains or layers are only weakly bound to one another, so the modulus, and any slope per GPa, is rough.", "The remaining notes are on the crystal's structure and ground state.", "In a crystal of molecules, the gap in r²SCAN+rVV10 was typically 35 to 45% narrower than by G₀W₀ in our tests."], "caution": "Some of these results are doubtful; see the notes after them.", "values": {"gap_slope_with_pressure_meV_per_GPa": -4.2, "gap_slope_with_log_volume_eV": 0.06, "least_direct_gap_slope_with_log_volume_eV": 0.04, "hydrostatic_bulk_modulus_GPa": 13.6}, "structure": {"cell": {"a": 15.466, "b": 9.086, "c": 9.015, "beta": 111.06}, "sites": [["C", "8f", 0.0859, 0.3948, 0.1539], ["C", "8f", 0.117, 0.3373, 0.023], ["C", "8f", 0.1559, 0.3373, 0.3095], ["C", "8f", 0.1704, 0.1735, 0.2877], ["H", "8f", 0.0166, 0.3519, 0.1348], ["H", "8f", 0.0637, 0.3371, 0.9048], ["H", "8f", 0.0825, 0.4849, 0.6514], ["H", "8f", 0.1206, 0.104, 0.315], ["H", "8f", 0.1326, 0.3515, 0.4094], ["H", "8f", 0.1788, 0.3933, 0.0195], ["H", "8f", 0.2217, 0.3954, 0.3367], ["H", "8f", 0.2405, 0.1367, 0.3559], ["Se", "4a", 0, 0, 0], ["S", "8f", 0.1514, 0.1468, 0.0763], ["Cl", "8f", 0.1025, 0.188, 0.6622]], "relaxed_in": "r²SCAN+rVV10", "starting_structure": "a measured one from the Crystallography Open Database"}, "ground_state": {"method": "r²SCAN+rVV10", "program": "dft", "energy_above_hull_meV_per_atom": 45, "band_gap_eV": 2.49, "magnetic_order": "none"}, "notes_on_the_results": {"notes": ["With 2% less and more volume (steps of 0.02 in ln V), and the shape and atoms relaxed, the pressure changes by +0.30 and −0.25 GPa, which is a bulk modulus of 13.6 GPa. Each 1% of volume changes a by 0.41%, b by 0.30% and c by 0.30%, and the angles too.", "The r²SCAN+rVV10 gap changes by −1 meV when squeezed and by +1 meV when stretched, so dE/d ln V is 0.06 eV and dE/dP is −4.2 meV per GPa.", "The gap stays direct, so the least direct gap has nearly the same slope.", "A slope of under 1 eV in the volume is within the method's error, so even its sign is unsure."]}, "run_times": {"this_property": ["r²SCAN+rVV10 relaxation in a fixed cell, 9 runs (58 atoms, 75 k-points): from 19 s (1 step) to 85 s (7 steps) on 16 vCPUs (Intel Xeon), summing to 8.3 min.", "r²SCAN+rVV10 single point with band energies, 3 runs (58 atoms, 24 k-points, bands at 34 k-points): 8 to 18 s each on 16 vCPUs, summing to 39 s.", "Together these used 2.4 vCPU-hours."]}}